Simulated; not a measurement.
{"formula": "Ni21Sn2B6", "space_group": "Fm-3m", "property": "electric field gradients and quadrupole couplings", "method": {"name": "r²SCAN", "program": "our DFT code", "known_error": "In our tests on 74 crystals, none a known magnet or with a U, 83 quadrupole couplings lay typically 10% from the measured ones, but small ones can be far off, and in four salts with nearly degenerate d orbitals Fe's Mössbauer splittings were mostly 1.6 to 3 times too large."}, "notes": ["The gradients are for atoms at rest. Vzz is the tensor's principal value of largest size. A coupling is the size of eQVzz/h, for the isotope's tabulated quadrupole moment Q (Stone, IAEA, INDC(NDS)-0833, 2021). A site's number counts its element's sites in the structure's order.", "Spin–orbit coupling is left out, which can move the gradients at and beside Sn. In our tests it moved some heavy elements' by next to nothing, and Bi's in Bi₂Se₃ by over half.", "The gradients are those of the magnetic state, whose order, uneven filling of the orbitals or slight distortion can give a site a gradient or an asymmetry that the structure's symmetry forbids. Where it makes a site's atoms differ, the largest is given. An NQR line leaves out the hyperfine field of that order, which would split it.", "The remaining notes are on the crystal's structure and ground state.", "r²SCAN can give a metal moments that are too large, or that the real one lacks, and can choose the wrong order."], "caution": "Some of these results are doubtful; see the notes after them.", "values": {"sites": {"Ni1": {"Vzz_1e21_V_per_m2": 0.0}, "Ni2": {"Vzz_1e21_V_per_m2": 2.03, "asymmetry": 0.0, "isotope": "61Ni", "quadrupole_coupling_size_MHz": 7.97, "highest_NQR_line_MHz": 3.98}, "Ni3": {"Vzz_1e21_V_per_m2": -1.39, "asymmetry": 0.77, "isotope": "61Ni", "quadrupole_coupling_size_MHz": 5.44, "highest_NQR_line_MHz": 2.97}, "Sn": {"Vzz_1e21_V_per_m2": 0.0}, "B": {"Vzz_1e21_V_per_m2": 0.26, "asymmetry": 0.0, "Vzz_axis": "along ⟨100⟩", "isotope": "11B", "quadrupole_coupling_size_MHz": 0.26, "highest_NQR_line_MHz": 0.13}}}, "structure": {"cell": {"a": 10.486}, "sites": [["Ni", "4a", 0, 0, 0], ["Ni", "32f", 0.3853, 0.3853, 0.3853], ["Ni", "48h", 0, 0.1681, 0.1681], ["Sn", "8c", 0.25, 0.25, 0.25], ["B", "24e", 0.2724, 0, 0]], "relaxed_in": "r²SCAN", "starting_structure": "a calculated one from the Materials Project"}, "ground_state": {"method": "r²SCAN", "program": "our DFT code", "energy_above_hull_meV_per_atom": 0, "magnetic_order": "ferromagnetic"}, "notes_on_the_results": {"notes": ["Among the atoms of B, Vzz lies along 3 different directions.", "By Löwdin's projections, B's p orbital along the axis of Vzz holds 0.95 electrons, and the two across it 0.99 each on average. These counts move charge from anions to cations, so they compare only between sites with like neighbours, and to about 0.03 electron. In our tests an imbalance of under 0.2 electron followed the gradient poorly.", "The gradient at Ni2 and Ni3 is less sure than the known error says. In our repeats of gradients over 0.3 × 10²¹ V/m² that passed our other checks, our DFT code's and VASP's sizes differed by over a quarter at 17 of 48 sites of Ni and 12 of 44 of Ir, against 4% of all others.", "At Ni2 and Ni3, a coarser mesh of k-points may change the gradient by up to a quarter, or by 0.04 × 10²¹ V/m² where it is small."]}, "run_times": {"this_property": ["Our DFT code, r²SCAN single point with electric field gradients, 2 runs (29 atoms, spin-polarised): 50 s (7×7×7 k-mesh) and 57 s (6×6×6 k-mesh) on 16 vCPUs (AMD EPYC).", "Our DFT code, r²SCAN single point (29 atoms, 8×8×8 k-mesh, spin-polarised): 85 s on 16 vCPUs (AMD EPYC).", "Together these used 51 vCPU-minutes."]}}